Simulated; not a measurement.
{"step": "C–H → bare C + H on a nearby anion", "site": "a dangling bond on C, backed by three Si", "place": "0.8 Å into the 4H-SiC from interface 2, the C face, (000-1), of 4H-SiC under SiO₂", "stack": "SiO₂ on the polar faces of 4H-SiC", "series": ["the step X–H → bare X + H on a nearby anion (X is the site's own atom), at the dangling bonds in a stack of SiO₂ on the polar faces of 4H-SiC"], "model": "The clean cell has 282 atoms and is 11.1 × 11.1 Å in the plane. It repeats 15 Å of 4H-SiC and 11 Å of amorphous SiO₂, with no vacuum. In the plane the 4H-SiC has r²SCAN's lattice constant (a = 3.078 Å). The film is one small, fully bonded network of about 2.2 g/cm³, which stands in for the glass. Interface 1 has 11 Si–O bonds to the film, with one C adatom on three Si. Interface 2 has eight C–Si and three C–O bonds to the film. The cell is one of 48 networks that were annealed by switching bonds under a model of springs, with eight H atoms on chosen sorts of site. The learned potential PET-MAD relaxed the lowest, and r²SCAN chose among eight for a low energy, a clean gap, a small field in the channel and a usual density. The cell was aged until 47 anneals and pushes with PET-MAD proposed nothing that r²SCAN put 0.01 eV lower. r²SCAN then relaxed its atoms and its period. A real interface has many local structures, and this is only one.", "method": "Plane-wave PAW DFT in our DFT code, with waves that fade out about a cutoff of 510 eV and end at 561, the one k-point (¼, ¼, ¼) and 0.01 eV of Gaussian smearing. A model of springs sketched routes for this step, with its possible partners and the sides from which they meet. A learned potential followed those, and proposed 4 routes. The meta-GGA r²SCAN took a single point at each one's top, and relaxed the ends of each, with all atoms free in a fixed lattice. It ran a climbing-image nudged elastic band of five inner images on 3 of them, and the one with about the lowest top is given, with a preference for the named bonds and for low ends. The screened hybrid HSE06 then relaxed that route's ends and band again. The values in the double range-separated hybrid HISS are single points on HSE06's structures. The values in the GGA RPBE are single points on r²SCAN's structures. The periodic images of each stage's fitted dipole are removed by this study's own model of layered dielectrics. Every functional's start, top and end were solved with a search for lower electronic states. This is one step at one site of one model, and another mechanism can be lower. The energies have no vibrations, tunnelling or temperature.", "known_errors": "Against 10 measured activation energies of H₂'s reaction with dangling bonds and of the H's loss, with zero-point terms, HSE06 was 0.35 eV off on average (16% of their size). That missed our marks, but beat predicting no change between like cases. The others' mean misses were: HISS 0.36 eV (17%), r²SCAN 0.39 eV (18%). At the Si and Ge of a channel, its barriers counted from H₂ in the gas were on average 0.33 eV too low (21%), and its energies to free an H atom 0.48 eV too high (18%). Some of the measured barriers count from H₂ dissolved in the oxide, which could move that first error by 0.1 eV (6%) either way. Those are all in Si, SiGe, SiC or SiO₂, and no other material's, passivant's or step's energy was checked. In 162 cases drawn at random, a wider search from another seed found a top over 0.1 eV lower in r²SCAN for 11, by up to 1.05 eV (65% of its barrier). In 124 cases, VASP's r²SCAN barrier on the same structures differed by 0.01 eV on average (0.9%).", "conventions": "The reaction energy is the end's less the start's. Each is this route's own local minimum, with the reactants or the products side by side, and their lowest form can lie well under it. Atoms keep their numbers in the clean stack, but for added ones and the site's own H, which follow those, and z runs across the layers. Each near atom is given in one periodic image, so a bond may cross the cell's edge. An IAO charge is an atom's charge in our DFT code's intrinsic atomic orbitals.", "bonds_in_HSE06": {"broken": ["C4–H283"], "formed": ["O262–H283", "O271–H283"]}, "barrier_eV": {"HSE06": 2.76, "HISS": 2.86, "r²SCAN": 2.73, "RPBE": 2.71}, "reverse_barrier_eV": {"HSE06": 0.43, "HISS": 0.42, "r²SCAN": 0.4, "RPBE": 0.42}, "reaction_energy_eV": {"HSE06": 2.33, "HISS": 2.44, "r²SCAN": 2.33, "RPBE": 2.29}, "agreement_of_the_functionals": {"spread_of_the_barrier": "0.15 eV, or 5% of HSE06's barrier", "all_give_the_reaction_energy_one_sign": true}, "paths": {"HSE06": {"distance_along_it_angstrom": [0.0, 0.6, 1.31, 2.0, 2.61, 3.21, 3.75], "uncorrected_energy_eV": [0.0, 0.34, 2.25, 2.68, 2.76, 2.56, 2.34], "lengths_angstrom": {"C4–H283": [1.1, 1.11, 1.48, 2.21, 2.76, 3.33, 3.73], "O262–H283": [4.08, 3.7, 3.24, 2.71, 2.19, 1.67, 1.39], "O271–H283": [2.85, 2.22, 1.38, 1.01, 0.97, 0.98, 1.05]}}, "r²SCAN": {"distance_along_it_angstrom": [0.0, 0.71, 1.26, 1.95, 2.6, 3.22, 3.74], "uncorrected_energy_eV": [0.0, 0.51, 2.09, 2.66, 2.73, 2.54, 2.33], "lengths_angstrom": {"C4–H283": [1.1, 1.11, 1.44, 2.18, 2.77, 3.34, 3.74], "O262–H283": [4.08, 3.63, 3.25, 2.73, 2.19, 1.66, 1.38], "O271–H283": [2.85, 2.1, 1.44, 1.01, 0.97, 0.99, 1.06]}}}, "hydrogen's_vibrations_in_r²SCAN": {"moving_atoms_with_all_others_held": ["H283"], "harmonic_modes_per_cm": {"start": [921, 928, 2934], "top": [179, 1235, 3484], "end": [1081, 1429, 1977]}, "note": "The top's unstable mode needs atoms that are held here, so it isn't among these, and the top's zero-point term keeps a mode too many.", "zero_point_energy_to_add_eV": {"barrier": {"H": 0.007, "D": 0.005}, "reverse_barrier": {"H": 0.026, "D": 0.018}, "reaction_energy": {"H": -0.018, "D": -0.013}}}, "rates": {"about": "Estimates as (kT/h) exp(−barrier/kT), with any zero-point term above, and with no entropy or tunnelling. They are for atoms that already lie as at that end, so the supply of a reactant isn't in them. A barrier under 0.15 eV has none, nor has a path with no top between its ends, or an end that is held or that lies over a dip. The isotope ratio is from the harmonic partition functions of the modes above. An error of 0.1 eV is a factor of 18 at 125 °C, and of 6 at 400 °C.", "forward at 125 °C": {"log10_per_second": {"HSE06": -22.1, "HISS": -23.4, "r²SCAN": -21.7, "RPBE": -21.5}, "spread_in_decades": 1.9, "rate_over_that_with_D_for_every_moving_H": 0.8}, "forward at 400 °C": {"log10_per_second": {"HSE06": -7.6, "HISS": -8.3, "r²SCAN": -7.3, "RPBE": -7.2}, "spread_in_decades": 1.1, "rate_over_that_with_D_for_every_moving_H": 0.9}, "reverse at 125 °C": {"log10_per_second": {"HSE06": 7.1, "HISS": 7.3, "r²SCAN": 7.5, "RPBE": 7.3}, "spread_in_decades": 0.4, "rate_over_that_with_D_for_every_moving_H": 0.6}, "reverse at 400 °C": {"log10_per_second": {"HSE06": 9.7, "HISS": 9.8, "r²SCAN": 10.0, "RPBE": 9.8}, "spread_in_decades": 0.3, "rate_over_that_with_D_for_every_moving_H": 0.7}}, "electrons_in_HSE06": {"gap of 4H-SiC, eV": 3.13, "start": {"iao_charges": {"H283": 0.2, "C4": -0.99, "O271": -0.67}}, "top": {"iao_charges": {"H283": 0.42, "C4": -1.2, "O271": -0.5}, "localised orbitals over the valence edge of 4H-SiC": [{"eV": 0.67, "spin": "both", "filling": 1.0, "largest_shares": {"C4": 0.52}}]}, "end": {"iao_charges": {"H283": 0.39, "C4": -1.2, "O271": -0.55}, "localised orbitals over the valence edge of 4H-SiC": [{"eV": 0.8, "spin": "both", "filling": 1.0, "largest_shares": {"C4": 0.54}}]}}, "ends_in_HSE06": {"start": [{"atom": "H283", "bonds_angstrom": {"C4": 1.095}}, {"atom": "C4", "bonds_angstrom": {"H283": 1.095, "Si18": 1.864, "Si30": 1.865, "Si21": 1.872}, "bond_angles_degrees": [107.3, 108.4, 108.7, 109.7, 111.2, 111.4]}, {"atom": "O271", "bonds_angstrom": {"C14": 1.444, "Si214": 1.624}, "bond_angles_degrees": [126.1]}], "end": [{"atom": "H283", "bonds_angstrom": {"O271": 1.047, "O262": 1.386}, "bond_angles_degrees": [168.7]}, {"atom": "C4", "bonds_angstrom": {"Si18": 1.788, "Si30": 1.796, "Si21": 1.803}, "bond_angles_degrees": [109.6, 110.4, 110.8]}, {"atom": "O271", "bonds_angstrom": {"H283": 1.047, "C14": 1.503, "Si214": 1.707}, "bond_angles_degrees": [114.0, 120.3, 125.7]}]}, "near_atoms_in_HSE06_angstrom": {"start": {"H283": [1.74, 1.23, 0.66], "O271": [-0.16, -0.87, 0.32], "C14": [-0.34, -0.95, 1.75], "O262": [-2.04, 0.61, -0.75], "Si214": [0.88, -1.76, -0.56], "O261": [1.26, -0.85, -1.83], "Si204": [-1.4, 2.04, -0.2], "C4": [1.76, 1.27, 1.75], "Si18": [1.35, -0.43, 2.38], "Si28": [-1.67, 0.3, 2.3], "O282": [0.0, 2.74, -0.69], "O256": [2.29, -1.97, 0.26], "O242": [0.12, -3.18, -0.92], "Si196": [-3.4, -0.12, -0.21], "Si30": [0.46, 2.48, 2.33], "Si25": [-0.79, -2.7, 2.34], "O273": [3.53, 0.28, -1.0], "O249": [-3.64, -1.64, -0.73], "Si198": [0.92, 3.99, -0.14], "O251": [2.38, 3.61, -0.7], "Si21": [3.47, 1.8, 2.29], "C33": [1.35, -0.45, 4.24], "C1": [0.9, 4.18, 1.72], "C45": [0.48, 2.5, 4.2], "C36": [3.48, 1.79, 4.18]}, "top, those over 0.1 Å from the start": {"H283": [0.0, 0.0, 0.0], "Si214": [1.02, -1.88, -0.63]}, "end, those over 0.1 Å from the start": {"H283": [-0.93, -0.39, -0.24], "O271": [-0.21, -0.97, 0.26], "O262": [-1.91, 0.5, -0.66], "Si214": [0.96, -1.83, -0.63], "Si18": [1.38, -0.35, 2.34], "O273": [3.61, 0.25, -1.05]}}, "other_routes_in_r²SCAN": ["Its top lies 0.09 eV over the given one's.", "Its top lies 0.10 eV over the given one's."], "run_times": ["r²SCAN relaxation in our DFT code (282 atoms): 48 s on 16 vCPUs (AMD EPYC).", "r²SCAN single point with a search for lower states in our DFT code, 4 runs (282 atoms): 100 to 299 s each on 16 vCPUs (AMD EPYC, AMD EPYC 9755, Intel Xeon).", "sketches of the reaction's routes from a model of springs: 5 s on 2 vCPUs (AMD EPYC).", "searches for saddles and their ends with a learned potential, and not DFT (282 atoms): 18 s on one shared H100.", "r²SCAN single point in our DFT code, 4 runs (282 atoms): 47 to 81 s each on 16 vCPUs (AMD EPYC, Intel Xeon).", "r²SCAN relaxation of a reaction's end in our DFT code, 8 runs (282 atoms): 43 to 125 s each on 16 vCPUs (AMD EPYC, AMD EPYC 9755, AMD EPYC 9R45, Intel Xeon, Intel Xeon 6975P-C).", "r²SCAN elastic band in our DFT code, 3 runs (282 atoms): 1,493 to 2,013 s each on 16 vCPUs (Intel Xeon).", "HSE06 relaxation in our DFT code (282 atoms): 221 s on 16 vCPUs (AMD EPYC).", "HSE06 single point with a search for lower states in our DFT code (282 atoms): 29 s on one H200.", "HSE06 relaxation of a reaction's end in our DFT code, 2 runs (282 atoms): 256 to 283 s each on 16 vCPUs (AMD EPYC).", "HSE06 elastic band in our DFT code (282 atoms): 1,326 s on 32 vCPUs (Intel Xeon).", "HSE06 single point with a search for lower states in our DFT code, 3 runs (282 atoms): 595 to 864 s each on 32 vCPUs (AMD EPYC, Intel Xeon).", "HISS single point with a search for lower states in our DFT code, 3 runs (282 atoms): 544 to 729 s each on 32 vCPUs (AMD EPYC, Intel Xeon).", "HISS single point with a search for lower states in our DFT code (282 atoms): 53 s on one H200.", "RPBE single point with a search for lower states in our DFT code, 4 runs (282 atoms): 92 to 162 s each on 16 vCPUs (AMD EPYC, Intel Xeon).", "r²SCAN displacements of hydrogen in our DFT code, 3 runs (282 atoms): 227 to 265 s each on 16 vCPUs (AMD EPYC 9755, Intel Xeon)."]}